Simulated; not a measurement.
{"formula": "Ca4RhPd3", "space_group": "P4/mmm", "property": "relaxed structure and formation energy", "method": {"name": "r²SCAN", "program": "dft", "known_error": "On alloys and other crystals with few anions or none in our tests, it missed measured formation enthalpies by 0.05 eV per atom and volumes by 1.5% on average. Its competing phases and elements may have used any of our builds. Put on one zero, their energies agreed within 0.13 meV per atom in nine of ten, but about one magnetic run in fifty ended in another state."}, "notes": ["A learned potential took the relaxation's first steps, and DFT finished it. No distortion of lower symmetry was looked for, except any that an order of spins or orbitals brings, so the crystal may be unstable against one.", "The hull is built from a list of measured and predicted phases of these elements, in the same method. Most of those were relaxed by a learned potential and then loosely by DFT, which in a few left the potential's cell as it was.", "In our tests the cohesive energies of 22 transition metals missed by 0.4 eV per atom on average, and a compound carries its elements' errors in proportion.", "The states at the Fermi level are averaged over about 0.1 eV.", "A label such as Pd1 counts that element's sites, in the structure's order.", "The formation energy is relative to fcc Ca, fcc Rh and fcc Pd (ferromagnetic in r²SCAN, unlike the real metal; the moments lower that metal by about 10 meV per Pd atom).", "Our list of phases has no other structure of this formula, so none was compared."], "values": {"formation_energy_eV_per_atom": -0.567, "energy_above_hull_meV_per_atom": 46, "cohesive_energy_eV_per_atom": 3.83, "band_gap_eV": 0.0, "states_at_fermi_level_per_eV_per_atom": 0.39, "unenhanced_sommerfeld_coefficient_mJ_per_K2_per_mol_of_atoms": 0.91, "density_g_per_cm3": 5.77, "volume_Å3_per_atom": 20.94, "magnetic_order": "none", "dimensions_of_bonding": 3, "is_polar": false, "nearest_neighbours_Å": {"Ca–Pd": 3.0, "Ca–Rh": 3.0}, "neighbours": {"Ca": "2 Rh at 3.00 Å, 6 Pd (2 at 3.00 and 4 at 3.02 Å) and 6 Ca (1 at 3.42, 4 at 3.48 and 1 at 3.50 Å)", "Rh": "8 Ca at 3.00 Å and 6 Pd (2 at 3.46 and 4 at 3.48 Å)", "Pd1": "8 Ca at 3.02 Å, 2 Rh at 3.46 Å and 4 Pd at 3.48 Å", "Pd2": "8 Ca at 3.00 Å, 2 Pd at 3.46 Å and 4 Rh at 3.48 Å", "Pd3": "8 Ca at 3.02 Å and 6 Pd (2 at 3.46 and 4 at 3.48 Å)"}, "lowest_mixture_of_other_formulas": [{"formula": "CaPd", "space_group": "Cmcm", "share_of_atoms": 0.5, "formation_energy_eV_per_atom": -0.67, "structure_is_by_analogy": true}, {"formula": "Ca3Pd2", "space_group": "R-3", "share_of_atoms": 0.312, "formation_energy_eV_per_atom": -0.621, "structure_is_from": "the Materials Project"}, {"formula": "CaRh2", "space_group": "P6_3/mmc", "share_of_atoms": 0.188, "formation_energy_eV_per_atom": -0.448, "structure_is_by_analogy": true}], "energy_above_that_mixture_meV_per_atom": 46}, "structure": {"cell": {"a": 4.92, "c": 6.919}, "sites": [["Ca", "4i", 0, 0.5, 0.247], ["Rh", "1a", 0, 0, 0], ["Pd", "1b", 0, 0, 0.5], ["Pd", "1c", 0.5, 0.5, 0], ["Pd", "1d", 0.5, 0.5, 0.5]], "relaxed_in": "r²SCAN", "before_relaxation": {"source": "a calculated one from the Alexandria database", "space_group": "P4/mmm", "cell": {"a": 5.025, "c": 6.778}, "sites": [["Ca", "4i", 0, 0.5, 0.2474], ["Rh", "1a", 0, 0, 0], ["Pd", "1b", 0, 0, 0.5], ["Pd", "1c", 0.5, 0.5, 0], ["Pd", "1d", 0.5, 0.5, 0.5]]}}, "notes_on_the_results": {"notes": ["No lower state came from starting with parallel or opposed spins."]}, "run_times": {"relaxation_and_ground_state": ["The learned potential PET-MAD, first guess at the structure, which DFT may not use (8 atoms): 10 s on 4 vCPUs (AMD EPYC).", "r²SCAN single point, 12 runs: from 7 s (8 atoms, 245 k-points, light settings) to 27 s (16 atoms, 96 k-points, spin-polarised, light settings) on 4 vCPUs (AMD EPYC), summing to 2.8 min.", "r²SCAN single point (16 atoms, 96 k-points, spin-polarised, light settings): 13 s on 16 vCPUs (AMD EPYC).", "r²SCAN relaxation (8 atoms, 216 k-points, 5 steps): 18 s on 4 vCPUs (AMD EPYC).", "r²SCAN relaxation (8 atoms, 490 k-points, 4 steps): 11 s on 16 vCPUs (AMD EPYC).", "r²SCAN single point with band energies (8 atoms, 256 k-points, bands at 144 k-points): 18 s on 4 vCPUs (AMD EPYC).", "Together these used 21 vCPU-minutes."]}}